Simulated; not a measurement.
{"formula": "Sm4N2S3", "space_group": "C2/m", "property": "lattice thermal conductivity", "of": {"temperature_K": 600}, "method": {"name": "the phonons' Boltzmann equation with three-phonon, four-phonon and isotope scattering, and wave-like tunnelling between branches, on forces from r²SCAN", "program": "Our DFT code, phono3py 4.13 and FourPhonon 1.3, with our own scripts for the force constants", "known_error": "In our test of r²SCAN near 300 K on 44 crystals that are bonded in three dimensions, it lay typically 13% above single crystals' measured values and 50% above polycrystals', and one in ten was off by a factor of 2."}, "notes": ["The conductivity is a mean over directions, for the perfect lattice as it is at 0 K, whether or not that survives to this temperature.", "The force constants were fitted to the forces in 158 randomly displaced supercells, with Born charges found by perturbation theory in our DFT code with r²SCAN.", "The strongest bonds set the cubic forces' share, which says little of a loosely held atom.", "The carriers' medians are weighted by the heat that each mode carries, and that of the free path needn't be the product of the other two. These medians follow whichever modes still carry the heat, so more scattering can raise them.", "The carriers' speed along a direction is only its part that way, and the figures that name no direction are of the mean.", "Branches are counted from the lowest at each wavevector.", "The phonons' mesh has 1,050 wavevectors, and a listed mode's share of the heat is that of all its equivalent wavevectors together. The modes nearest Γ also stand for the longer waves that the mesh misses, so their shares, and those of the lowest frequencies, depend on the mesh.", "Tunnelling between branches is in the conductivity, and is left out of the shares of the heat and of the medians.", "The 4f levels of Sm, which scatter phonons and hold heat in a real crystal, are left out.", "An element's sites are numbered in the order in which the structure lists them.", "Wavevectors q are in the reciprocal axes of the conventional cell.", "Our tests of these vibrations against measurement had no crystal with a partly filled 4f shell in the core.", "The remaining notes are on the crystal's structure and ground state.", "Sm is calculated as trivalent, with its 4f electrons held in the core, so their moment and levels are left out. Its PAW file is pslibrary's, regenerated with an added f projector that was set by agreement with VASP.", "Sm's empty 4f level may really lie below the conduction band, and narrow the gap.", "The gap in r²SCAN is typically 20 to 30% too narrow, by our tests."], "caution": "The crystal's structure or ground state is in some doubt; see the notes after the results.", "structure": {"cell": {"a": 13.246, "b": 3.927, "c": 10.137, "beta": 128.82}, "sites": [["Sm", "4i", 0.2439, 0, 0.3529], ["Sm", "4i", 0.4367, 0, 0.1441], ["N", "4i", 0.3543, 0, 0.6397], ["S", "2a", 0, 0, 0], ["S", "4i", 0.1698, 0, 0.781]], "relaxed_in": "r²SCAN", "starting_structure": "a measured one from the Crystallography Open Database"}, "values": {"conductivity_W_per_m_K": 3.4, "conductivity_by_axis_W_per_m_K": {"a": 2.5, "b": 5.2, "c": 2.8}, "principal_conductivities_W_per_m_K": [2.2, 2.8, 5.2], "isotopically_pure_conductivity_W_per_m_K": 3.5, "conductivity_in_100_nm_grains_W_per_m_K": 2.5, "conductivity_by_axis_within_one_100_nm_grain_W_per_m_K": {"a": 1.6, "b": 4.0, "c": 1.9}, "frequency_below_which_heat_is_carried_in_100_nm_grains_cm-1": {"50%": 68, "90%": 175}, "percent_of_heat_by_the_lowest_three_branches_in_100_nm_grains": 64, "lattice_thermal_diffusivity_mm2_per_s": 2.0, "isochoric_heat_capacity_MJ_per_m3_K": 1.75, "heat_carriers": {"median_free_path_nm": 23, "median_speed_km_per_s": 2.4, "median_lifetime_ps": 9.1, "percent_of_heat_capacity_that_carries_half_the_heat": 1.6}, "heat_carriers_along_the_best_direction": {"median_speed_km_per_s": 1.9, "median_lifetime_ps": 7.7, "percent_of_heat_capacity_that_carries_half_the_heat": 1.7}, "heat_carriers_along_the_worst_direction": {"median_speed_km_per_s": 1.7, "median_lifetime_ps": 10, "percent_of_heat_capacity_that_carries_half_the_heat": 0.66}, "frequency_below_which_heat_is_carried_cm-1": {"50%": 56, "90%": 122}, "percent_of_heat_by_frequency_cm-1": {"0 to 50": 44, "50 to 100": 40, "100 to 150": 8, "150 to 200": 1, "200 to 250": 1, "250 to 300": 1, "over 300": 5}, "percent_of_heat_by_branch": {"1": 28, "2": 22, "3": 22, "4": 6, "5": 5, "6": 3, "7 to 27": 13}, "modes_that_carry_the_most_heat": [{"branch": 2, "at": "q = (1/5, 1/15, −1/7)", "equivalent_wavevectors": 4, "frequency_cm-1": 22, "speed_km_per_s": 2.7, "lifetime_ps": 110, "percent_of_heat": 3.0}, {"branch": 3, "at": "q = (1/5, 0, −1/7)", "equivalent_wavevectors": 2, "frequency_cm-1": 27, "speed_km_per_s": 4.9, "lifetime_ps": 42, "percent_of_heat": 2.0}, {"branch": 1, "at": "q = (0, 1/15, 0)", "equivalent_wavevectors": 2, "frequency_cm-1": 15, "speed_km_per_s": 2.6, "lifetime_ps": 140, "percent_of_heat": 2.0}, {"branch": 1, "at": "q = (1/5, 0, −1/7)", "equivalent_wavevectors": 2, "frequency_cm-1": 12, "speed_km_per_s": 2.4, "lifetime_ps": 170, "percent_of_heat": 1.9}, {"branch": 1, "at": "q = (1/5, 1/15, −1/7)", "equivalent_wavevectors": 4, "frequency_cm-1": 19, "speed_km_per_s": 2.4, "lifetime_ps": 79, "percent_of_heat": 1.7}, {"branch": 3, "at": "q = (0, 1/15, 0)", "equivalent_wavevectors": 2, "frequency_cm-1": 30, "speed_km_per_s": 5.2, "lifetime_ps": 25, "percent_of_heat": 1.5}, {"branch": 3, "at": "q = (0, 1/15, 1/7)", "equivalent_wavevectors": 4, "frequency_cm-1": 40, "speed_km_per_s": 4.8, "lifetime_ps": 16, "percent_of_heat": 1.4}, {"branch": 3, "at": "q = (1/5, 1/15, 0)", "equivalent_wavevectors": 4, "frequency_cm-1": 40, "speed_km_per_s": 4.7, "lifetime_ps": 13, "percent_of_heat": 1.1}], "heat_capacity_weighted_anharmonic_linewidth_percent_of_frequency": 2.5, "cubic_forces_at_classical_thermal_displacements_percent_of_harmonic": 21, "four_phonon_percent_of_heat_carrying_phonons_scattering": 11, "tunnelling_percent_of_conductivity": 5}, "ground_state": {"method": "r²SCAN", "program": "our DFT code", "energy_above_hull_meV_per_atom": 0, "magnetic_order_without_4f_moments": "none"}, "notes_on_the_results": {"notes": ["The direction of the lowest principal value lies 1° from the normal to b and c.", "The conductivity would be 16% higher without four-phonon scattering, and 1% lower in the relaxation-time approximation.", "Our own correction for the longest sound waves, which phono3py's mesh samples poorly, gives 9% of the conductivity.", "The grains' walls are taken to scatter every phonon. The conductivity in grains includes 0.16 W/(m K) of tunnelling, which was calculated again with the walls' scattering added to the modes' widths. The values by axis within one grain include tunnelling.", "Tunnelling isn't calculated again for the mean values without four-phonon scattering and with one isotope of each element, but is held at 0.16 W/(m K).", "By the fitted force constants, the lowest optical mode at Γ is 81 cm⁻¹, moving the atoms mostly along a, with 90% of its kinetic energy on Sm (59% on Sm1 and 31% on Sm2); and the lowest mode of the waves that double the cell, at q = (1, 0, 1/2), is 40 cm⁻¹, with 90% of its kinetic energy on Sm (54% on Sm1 and 36% on Sm2). Under 40 cm⁻¹ the fit can be off by tens of cm⁻¹, and can hide a weak instability. A mode can be low because its atoms are heavy, so these shares needn't show which atom is held most loosely.", "A separate calculation of its harmonic spectrum, by frozen waves, found no imaginary mode at its own wavevectors.", "The remaining notes are on the crystal's structure and ground state.", "Learned potentials relaxed some other structures of this formula and put them higher, and DFT didn't calculate them, so one may still be lower."]}, "run_times": {"this_property": ["Drawing of randomly displaced supercells: 2 s on 4 vCPUs (AMD EPYC).", "Our DFT code, r²SCAN single point, 96 runs: from 8 s (45 atoms, 6 k-points) to 20 s (45 atoms, 18 k-points) on 16 vCPUs (AMD EPYC), summing to 19 min.", "Our DFT code, r²SCAN single point, 66 runs: from 13 s (27 atoms, 2×2×2 k-mesh) to 29 s (36 atoms, 2×2×2 k-mesh) on 4 vCPUs (AMD EPYC), summing to 23 min.", "Our DFT code, r²SCAN DFPT permittivity and Born charges with their ground state (9 atoms, 81 k-points, 160-point k-mesh for the field's response in a reduced basis, 336-point k-mesh for the sum of the electric susceptibility): 2.0 min on 16 vCPUs (AMD EPYC).", "phono3py and FourPhonon, phonon Boltzmann transport with three-phonon scattering and randomly sampled four-phonon processes, after a fit of force constants to given forces (9 atoms, 1,050 three-phonon q-points): 6.8 min on 16 vCPUs (AMD EPYC).", "Together these used 9.0 vCPU-hours."]}}